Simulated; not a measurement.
{"formula": "RuGe2", "space_group": "C2/m", "property": "Bader charges", "method": {"name": "r²SCAN, with Bader's analysis of the density", "program": "our DFT code", "known_error": "In our tests on over 100 crystals, our DFT code's and VASP's mean charges of an element differed by 0.01 e in the median, and by about 0.3 e at most, in perchlorates, where our DFT code's match a calculation with all the electrons."}, "notes": ["A Bader charge is not an oxidation state: in a salt it's usually smaller, and in an alloy it also counts how the atoms share the space.", "Our own script averages the atoms' charges, and gives any maximum of the density on a bond between two like atoms of a non-metal or metalloid to those atoms.", "The remaining notes are on the crystal's structure and ground state.", "In an intermetallic compound, boride, carbide or silicide of a transition metal, the gap in r²SCAN can be too wide as well as too narrow."], "structure": {"cell": {"a": 8.765, "b": 3.176, "c": 7.358, "beta": 109.95}, "sites": [["Ru", "4i", 0.1424, 0, 0.2077], ["Ge", "4i", 0.1545, 0, 0.8591], ["Ge", "4i", 0.3778, 0, 0.5407]], "relaxed_in": "r²SCAN", "starting_structure": "a calculated one from the Alexandria database"}, "values": {"mean_charges_e": {"Ru": -0.42, "Ge": 0.21}, "mean_basin_volumes_Å3": {"Ru": 17.6, "Ge": 15.3}}, "ground_state": {"method": "r²SCAN", "program": "our DFT code", "energy_above_hull_meV_per_atom": 86, "magnetic_order": "none"}, "notes_on_the_results": {"notes": ["The remaining notes are on the crystal's structure and ground state.", "Another structure of this formula, one built by analogy with a form of OsGe₂, in space group C2/m too but with its atoms arranged differently, lies 40 meV per atom below the crystal."]}, "run_times": {"this_property": ["Our DFT code, r²SCAN single point with Bader charges (6 atoms, 400 k-points): 28 s on 4 vCPUs (AMD EPYC)."]}}